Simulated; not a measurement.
{"formula": "Mg2Pd9Ag", "space_group": "P4/mmm", "property": "Bader charges", "method": {"name": "r²SCAN, with Bader's analysis of the density", "program": "our DFT code", "known_error": "In our tests on over 100 crystals, our DFT code's and VASP's mean charges of an element differed by 0.01 e in the median, and by about 0.3 e at most, in perchlorates, where our DFT code's match a calculation with all the electrons."}, "notes": ["Sites are numbered by element in the order of the structure's list, and are given only where an element's atoms differ by 0.05 e or more.", "A Bader charge is not an oxidation state: in a salt it's usually smaller, and in an alloy it also counts how the atoms share the space.", "Our own script averages the atoms' charges, and gives any maximum of the density on a bond between two like atoms of a non-metal or metalloid to those atoms.", "Electrons between the atoms, as in an electride, count as an atom's unless the density has a maximum there."], "structure": {"cell": {"a": 3.939, "c": 11.797}, "sites": [["Mg", "2g", 0, 0, 0.3343], ["Pd", "1c", 0.5, 0.5, 0], ["Pd", "2e", 0, 0.5, 0.5], ["Pd", "2h", 0.5, 0.5, 0.3346], ["Pd", "4i", 0, 0.5, 0.1693], ["Ag", "1a", 0, 0, 0]], "relaxed_in": "r²SCAN", "starting_structure": "a calculated one from the Alexandria database"}, "values": {"mean_charges_e": {"Mg": 1.62, "Pd": -0.38, "Ag": 0.17}, "charges_of_unlike_sites_e": {"Pd1": -0.1, "Pd2": -0.53, "Pd3": -0.51, "Pd4": -0.31}, "mean_basin_volumes_Å3": {"Mg": 5.3, "Pd": 17.5, "Ag": 14.9}}, "ground_state": {"method": "r²SCAN", "program": "our DFT code", "energy_above_hull_meV_per_atom": 13, "magnetic_order": "none"}, "run_times": {"this_property": ["Our DFT code, r²SCAN single point with Bader charges (12 atoms, 486 k-points): 35 s on 4 vCPUs (AMD EPYC)."]}}